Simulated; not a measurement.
{"formula": "La3GaI3", "space_group": "I4_132", "property": "orbital make-up of the electronic states", "method": {"name": "r²SCAN+rVV10, with Löwdin's projections of the states", "program": "our DFT code", "known_error": "In our tests on 61 crystals, our DFT code and VASP agreed within 0.05 eV on a centre and 1 point on a share nine times in ten, but another choice of orbitals often changes a share by 10 to 60% of itself, and typically moves a centre by 0.1 eV, or by 0.3 for an early metal's d and 0.7 for a metal's p."}, "notes": ["Our DFT code projects the states on free atoms' orbitals, made orthogonal by Löwdin's method, and our own script averages over energy, so counts and shares are approximate.", "A shell's centre is the mean energy of the middle 80% of its filled states, over all its element's atoms, and its marks are the means around their 10% and 90% points. Its count includes its share of the bonds, so a formally empty shell has one too.", "Energies are from the Fermi level, and states are counted down to −12 eV, or −17 for La 5d, Ga 4s, Ga 4p and I 5p. A shell may have gaps between its marks, so its centre is a mean and needn't be a level. Weight in a distant band can pull a mark far out, and the centre too.", "Densities of states are of both spins, and are converged to about 5%, except beside narrow peaks and in dips. Those at the Fermi level are averaged over about 0.1 eV, so beside a steep edge they take in its tail.", "The rest of the states lies in shells that aren't named, such as most elements' outer s, or in no orbital, as between the atoms. Most metals' empty p shells aren't projected on, so their neighbours' counts and shares take in part of that weight.", "The d shell of La is wide enough to take in part of the neighbours' states, so its weight in the filled states and at the Fermi level can be too high.", "The f shell of La is empty in the free atom, so its count is mixed in from other states, and its weight in the filled states and at the Fermi level depends much on the projection.", "These states are calculated without spin–orbit coupling, which would split I 5p."], "values": {"filled_shells": {"La 5d": {"electrons_per_atom": 2.1, "centre_eV": -2.26, "lower_mark_eV": null, "upper_mark_eV": -0.3}, "La 4f": {"electrons_per_atom": 0.1, "centre_eV": -2.0, "lower_mark_eV": -4.8, "upper_mark_eV": -0.3}, "Ga 4s": {"electrons_per_atom": 1.2, "centre_eV": -5.42, "lower_mark_eV": -5.9, "upper_mark_eV": -4.5}, "Ga 4p": {"electrons_per_atom": 2.4, "centre_eV": -0.84, "lower_mark_eV": -1.5, "upper_mark_eV": -0.5}, "I 5p": {"electrons_per_atom": 5.2, "centre_eV": -4.56, "lower_mark_eV": -5.4, "upper_mark_eV": -3.8}}, "states_at_the_fermi_level_per_eV_per_atom": 0.45, "mean_states_per_eV_per_atom_in_ranges_from_the_fermi_level": {"−1.5 to 0 eV": 0.67, "−0.3 to 0 eV": 0.38, "0 to 0.3 eV": 0.32, "0 to 1.5 eV": 0.83}, "shares_at_the_fermi_level_percent": {"La 5d": 81, "Ga 4p": 7, "La 4f": 6, "I 5p": 3, "the rest": 4}, "states_at_the_fermi_level_per_eV_per_atom_of_its_element": {"La 5d": 0.84, "La 4f": 0.06, "Ga 4s": 0.001, "Ga 4p": 0.21, "I 5p": 0.035}}, "structure": {"cell": {"a": 12.711}, "sites": [["La", "24h", 0.125, 0.3875, 0.8625], ["Ga", "8b", 0.875, 0.875, 0.875], ["I", "24g", 0.125, 0.1152, 0.3652]], "relaxed_in": "r²SCAN+rVV10", "starting_structure": "a measured one from the Crystallography Open Database"}, "ground_state": {"method": "r²SCAN+rVV10", "program": "our DFT code", "energy_above_hull_meV_per_atom": 0, "magnetic_order": "none"}, "notes_on_the_results": {"notes": ["Part of La 5d lies far down, among the s bands, which pull its lower mark down to −7.1 eV, so that isn't given as a value.", "Within 1.5 eV of the Fermi level the density of states, per eV and atom and averaged over about 0.1 eV, is highest (2.80) at the upper end of that range. Unaveraged, it is under 0.002, as in a gap or a very light band, from about −3.67 to −1.32 eV."]}, "run_times": {"this_property": ["Our DFT code, r²SCAN+rVV10 single point with density of states (28 atoms, 4×4×4 k-mesh, 8×8×8 k-mesh for the density of states): 2.8 min on 16 vCPUs (AMD EPYC)."]}}